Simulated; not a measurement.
{"formula": "ScHfNiRh", "space_group": "F-43m", "property": "relaxed structure and formation energy", "method": {"name": "r²SCAN", "program": "dft", "known_error": "On alloys and other crystals with few anions or none in our tests, it missed measured formation enthalpies by 0.05 eV per atom and volumes by 1.5% on average. Its competing phases and elements may have used any of our builds. Put on one zero, their energies agreed within 0.13 meV per atom in nine of ten, but about one magnetic run in fifty ended in another state."}, "notes": ["A learned potential took the relaxation's first steps, and DFT finished it. No distortion of lower symmetry was looked for, except any that an order of spins or orbitals brings, so the crystal may be unstable against one.", "The values with spin–orbit coupling rest on a further run, with no atom moved. All the others leave it out.", "The hull is built from a list of measured and predicted phases of these elements, in the same method. Most of those were relaxed by a learned potential and then loosely by DFT, which in a few left the potential's cell as it was.", "In our tests the cohesive energies of 22 transition metals missed by 0.4 eV per atom on average, and a compound carries its elements' errors in proportion.", "The states at the Fermi level are averaged over about 0.1 eV.", "Our list of phases has no other structure of this formula, so none was compared."], "values": {"formation_energy_eV_per_atom": -0.691, "energy_above_hull_meV_per_atom": 97, "cohesive_energy_eV_per_atom": 5.81, "band_gap_eV": 0.0, "states_at_fermi_level_per_eV_per_atom": 0.75, "unenhanced_sommerfeld_coefficient_mJ_per_K2_per_mol_of_atoms": 1.76, "density_g_per_cm3": 9.75, "volume_Å3_per_atom": 16.4, "magnetic_order": "none", "formation_energy_with_spin_orbit_eV_per_atom": -0.695, "band_gap_with_spin_orbit_eV": 0.0, "states_at_fermi_level_with_spin_orbit_per_eV_per_atom": 0.72, "dimensions_of_bonding": 3, "is_polar": false, "nearest_neighbours_Å": {"Hf–Ni": 2.77, "Hf–Rh": 2.77, "Sc–Ni": 2.77}, "neighbours": {"Sc": "4 Ni at 2.77 Å, 4 Rh at 2.77 Å and 6 Hf at 3.20 Å", "Hf": "4 Ni at 2.77 Å, 4 Rh at 2.77 Å and 6 Sc at 3.20 Å", "Ni": "4 Hf at 2.77 Å, 4 Sc at 2.77 Å and 6 Rh at 3.20 Å", "Rh": "4 Hf at 2.77 Å, 4 Sc at 2.77 Å and 6 Ni at 3.20 Å"}, "lowest_mixture_of_other_formulas": [{"formula": "HfNi", "space_group": "Cmcm", "share_of_atoms": 0.5, "formation_energy_eV_per_atom": -0.5, "structure_is_from": "the Materials Project"}, {"formula": "ScRh", "space_group": "Pm-3m", "share_of_atoms": 0.5, "formation_energy_eV_per_atom": -1.075, "structure_is_from": "the Materials Project"}], "energy_above_that_mixture_meV_per_atom": 97}, "structure": {"cell": {"a": 6.402}, "sites": [["Sc", "4a", 0, 0, 0], ["Hf", "4b", 0.5, 0.5, 0.5], ["Ni", "4c", 0.25, 0.25, 0.25], ["Rh", "4d", 0.75, 0.75, 0.75]], "relaxed_in": "r²SCAN", "before_relaxation": {"source": "a calculated one from the Alexandria database", "space_group": "F-43m", "cell": {"a": 6.448}, "sites": [["Sc", "4a", 0, 0, 0], ["Hf", "4b", 0.5, 0.5, 0.5], ["Ni", "4c", 0.25, 0.25, 0.25], ["Rh", "4d", 0.75, 0.75, 0.75]]}}, "notes_on_the_results": {"notes": ["The formation energy is relative to hcp Sc (ferromagnetic in r²SCAN, unlike the real metal; the moments lower that metal by about 40 meV per Sc atom), hcp Hf, ferromagnetic fcc Ni and fcc Rh.", "No lower state came from starting with parallel or opposed spins. The first, coarse run had moments, which died in the relaxation."]}, "run_times": {"relaxation_and_ground_state": ["The learned potential PET-OMat, first guess at the structure, which DFT may not use (4 atoms): 9 s on 4 vCPUs (Intel Xeon).", "r²SCAN single point, 7 runs: from 4 s (4 atoms, 8×8×8 k-mesh, light settings) to 27 s (8 atoms, 256 k-points, spin-polarised, light settings) on 4 vCPUs, summing to 82 s.", "r²SCAN relaxation, 3 runs (4 atoms, 4 steps): from 14 s to 18 s (both of those: 8×8×8 k-mesh, spin-polarised) on 4 vCPUs, summing to 49 s.", "r²SCAN single point with band energies (4 atoms, 9×9×9 k-mesh, bands at 132 k-points): 12 s on 4 vCPUs (Intel Xeon).", "r²SCAN single point with density of states (4 atoms, 13×13×13 k-mesh): 10 s on 4 vCPUs (AMD EPYC).", "r²SCAN+SOC single point with density of states (4 atoms, 13×13×13 k-mesh): 7 s on 16 vCPUs (AMD EPYC).", "Together these used 13 vCPU-minutes."]}}